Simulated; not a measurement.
{"formula": "Sc4TaN5", "space_group": "Immm", "property": "electric field gradients and quadrupole couplings", "method": {"name": "r²SCAN", "program": "dft", "known_error": "In our tests on 74 crystals, 83 quadrupole couplings of various elements lay typically 10% from the measured ones, and within 25% four times in five, though small ones can be far off."}, "notes": ["The gradients are for atoms at rest. Vzz is the tensor's principal value of largest size. A coupling is the size of eQVzz/h, for the isotope's tabulated quadrupole moment Q (Stone, IAEA, INDC(NDS)-0833, 2021). A site's number counts its element's sites in the structure's order.", "Spin–orbit coupling is left out, which can move the gradients at and beside Ta. In our tests it moved some heavy elements' by next to nothing, and Bi's in Bi₂Se₃ by over half."], "caution": "Some of these results are doubtful; see the notes after them.", "structure": {"cell": {"a": 3.147, "b": 4.444, "c": 15.821}, "sites": [["Sc", "4i", 0, 0, 0.1995], ["Sc", "4i", 0, 0, 0.3991], ["Ta", "2a", 0, 0, 0], ["N", "2d", 0.5, 0, 0.5], ["N", "4j", 0.5, 0, 0.0966], ["N", "4j", 0.5, 0, 0.3001]], "relaxed_in": "r²SCAN", "starting_structure": "a calculated one from the Alexandria database"}, "values": {"sites": {"Sc1": {"Vzz_1e21_V_per_m2": -1.78, "asymmetry": 0.01, "Vzz_axis": "along b (towards a neighbouring N)", "isotope": "45Sc", "quadrupole_coupling_size_MHz": 9.47, "highest_NQR_line_MHz": 2.03}, "Sc2": {"Vzz_1e21_V_per_m2": 0.14, "asymmetry": 0.37, "Vzz_axis": "along b (towards a neighbouring N)", "isotope": "45Sc", "quadrupole_coupling_size_MHz": 0.734, "highest_NQR_line_MHz": 0.155}, "Ta": {"Vzz_1e21_V_per_m2": 10.4, "asymmetry": 0.48, "isotope": "181Ta", "quadrupole_coupling_size_MHz": 794, "highest_NQR_line_MHz": 166}, "N1": {"Vzz_1e21_V_per_m2": 1.44, "asymmetry": 0.14, "isotope": "14N", "quadrupole_coupling_size_MHz": 0.712, "highest_NQR_line_MHz": 0.558}, "N2": {"Vzz_1e21_V_per_m2": -0.73, "asymmetry": 0.51, "isotope": "14N", "quadrupole_coupling_size_MHz": 0.362, "highest_NQR_line_MHz": 0.317}, "N3": {"Vzz_1e21_V_per_m2": -0.27, "asymmetry": 0.75, "isotope": "14N", "quadrupole_coupling_size_MHz": 0.134, "highest_NQR_line_MHz": 0.125}}}, "ground_state": {"method": "r²SCAN", "program": "dft", "energy_above_hull_meV_per_atom": 37, "magnetic_order": "none"}, "notes_on_the_results": {"notes": ["At Sc2, a coarser mesh of k-points changes the gradient by 6%.", "At Ta, N1, N2 and N3, a coarser mesh of k-points may change the gradient by up to a quarter, or by 0.04 × 10²¹ V/m² where it is small."]}, "run_times": {"this_property": ["r²SCAN single point with electric field gradients, 2 runs (10 atoms): 9 s (1,600 k-points) and 19 s (3,840 k-points) on 16 vCPUs (AMD EPYC)."]}}